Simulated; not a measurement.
{"formula": "Ba2B6O9(OH)4", "space_group": "P2_1", "property": "the gap and the moments in HISS, a hybrid with two range separations", "method": {"name": "a middle-range hybrid, starting from the crystal as relaxed in r²SCAN", "program": "dft", "run_in": "HISS", "in_general": "HISS has exact exchange only at middle range (Lucero et al., 2012). Spin–orbit coupling and zero-point motion are left out. Allowing for those, in our tests it usually beat HSE06 in main-group semiconductors above 1.5 eV (tetrahedral ones mostly within 0.3), copper and silver halides, and wide-gap ionic crystals, though there it stays too narrow. Narrower gaps were too wide, and transition-metal oxides' by up to 3 eV. The DFT code gives the levels and the moments, and our own scripts find the band edges among them.", "caveats": ["The authors of HISS fitted its three parameters partly to the band gaps of a small set of solids, and this crystal may have been among them."]}, "notes": ["The DFT code calculated the crystal as relaxed in r²SCAN, with no atom moved, in HISS, which has exact exchange only at middle range, on PBE: at most 36%, where two electrons are 0.8 Å apart, and none where they meet or are far apart."], "structure": {"cell": {"a": 6.837, "b": 8.721, "c": 8.474, "beta": 100.68}, "sites": [["Ba", "2a", 0.1952, 0, 0.2822], ["Ba", "2a", 0.2458, 0.1397, 0.7638], ["H", "2a", 0.184, 0.8017, 0.6051], ["H", "2a", 0.3228, 0.5477, 0.7381], ["H", "2a", 0.3789, 0.8387, 0.0062], ["H", "2a", 0.4416, 0.2692, 0.2095], ["B", "2a", 0.0721, 0.3544, 0.0574], ["B", "2a", 0.0955, 0.3638, 0.3667], ["B", "2a", 0.1403, 0.6344, 0.0527], ["B", "2a", 0.355, 0.5699, 0.4089], ["B", "2a", 0.367, 0.463, 0.9636], ["B", "2a", 0.4577, 0.2935, 0.4526], ["O", "2a", 0.0083, 0.5158, 0.0344], ["O", "2a", 0.0375, 0.2944, 0.2075], ["O", "2a", 0.063, 0.7747, 0.0794], ["O", "2a", 0.0823, 0.8736, 0.5573], ["O", "2a", 0.162, 0.5273, 0.3614], ["O", "2a", 0.2507, 0.2705, 0.4657], ["O", "2a", 0.2669, 0.465, 0.7924], ["O", "2a", 0.2802, 0.337, 0.039], ["O", "2a", 0.3351, 0.6137, 0.0411], ["O", "2a", 0.4087, 0.7232, 0.4078], ["O", "2a", 0.4171, 0.9459, 0.0173], ["O", "2a", 0.4879, 0.721, 0.6908], ["O", "2a", 0.4973, 0.962, 0.5481]], "relaxed_in": "r²SCAN", "starting_structure": "a measured one from the Crystallography Open Database"}, "values": {"band_gap_by_HISS_in_eV": 8.19, "excess_of_the_least_direct_gap_over_the_band_gap_by_HISS_in_eV": 0}, "notes_on_the_results": {"notes": ["Band gap (HISS): 8.19 eV, direct, at Γ. r²SCAN's own gap is 6.06 eV, and direct."]}, "run_times": {"this_calculation": ["HISS single point with band energies (50 atoms, 12 k-points, bands at 7 k-points): 3.9 min on 16 vCPUs (AMD EPYC)."]}}